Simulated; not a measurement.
{"formula": "NbVCo2Ge2", "space_group": "Pm", "property": "elastic stiffness", "method": {"name": "r²SCAN, from the stresses under strains of about 1% with the atoms relaxed, at 0 K", "program": "dft", "known_error": "In our tests of r²SCAN on semiconductors and insulators without moments, the bulk modulus was typically 6% from the measured one (167 crystals), and the shear modulus 4%, mostly too high (57)."}, "notes": ["The constants are the independent ones, in Voigt's notation, with x along a and y in the plane of a and b.", "The first three moduli are a polycrystal's, as Hill's means of Reuss's and Voigt's bounds, and they give the sound speeds and the Debye temperature. The hydrostatic bulk modulus is a single crystal's, in the limit of zero pressure. The minimum conductivity is Cahill's estimate of what vibrations alone would carry in the same solid fully disordered, at high temperature, and isn't the crystal's.", "An elastically stable crystal can still have unstable vibrations.", "The remaining notes are on the crystal's structure and ground state.", "r²SCAN puts the magnetic metals Cr, Fe and Co too low in energy beside many of their compounds, so one that has been made can seem unstable, most of all where that element is among its competing phases.", "In an intermetallic compound, boride, carbide or silicide of a transition metal, the gap in r²SCAN can be too wide as well as too narrow."], "structure": {"cell": {"a": 7.884, "b": 3.943, "c": 11.825, "beta": 109.45}, "sites": [["Nb", "1a", 0, 0, 0], ["Nb", "1a", 0.2496, 0, 0.4972], ["Nb", "1a", 0.5022, 0, 0.0009], ["Nb", "1b", 0.1238, 0.5, 0.747], ["V", "1a", 0.7498, 0, 0.4989], ["V", "1b", 0.3763, 0.5, 0.251], ["V", "1b", 0.6264, 0.5, 0.7488], ["V", "1b", 0.8759, 0.5, 0.2503], ["Co", "1a", 0.0541, 0, 0.6192], ["Co", "1a", 0.3168, 0, 0.1299], ["Co", "1a", 0.5677, 0, 0.6243], ["Co", "1a", 0.8153, 0, 0.131], ["Co", "1b", 0.1865, 0.5, 0.3692], ["Co", "1b", 0.4427, 0.5, 0.8715], ["Co", "1b", 0.6865, 0.5, 0.3745], ["Co", "1b", 0.9309, 0.5, 0.872], ["Ge", "1a", 0.1257, 0, 0.2491], ["Ge", "1a", 0.3805, 0, 0.7473], ["Ge", "1a", 0.6276, 0, 0.2546], ["Ge", "1a", 0.8692, 0, 0.7465], ["Ge", "1b", 0.2523, 0.5, 0.0024], ["Ge", "1b", 0.5058, 0.5, 0.4993], ["Ge", "1b", 0.7518, 0.5, 0.0024], ["Ge", "1b", 0.9924, 0.5, 0.4937]], "relaxed_in": "r²SCAN", "starting_structure": "a calculated one from the Open Quantum Materials Database"}, "values": {"bulk_modulus_GPa": 193, "shear_modulus_GPa": 103, "young_modulus_GPa": 261, "poisson_ratio": 0.27, "elastically_stable": true, "elastic_constants_GPa": {"C11": 331, "C12": 122, "C13": 126, "C22": 332, "C23": 125, "C33": 329, "C44": 102, "C55": 103, "C66": 101, "C15": 0.3, "C25": 0.1, "C35": -0.2, "C46": -0.4}, "density_g_per_cm3": 7.8, "hydrostatic_bulk_modulus_GPa": 193, "bulk_modulus_bounds_GPa": [193, 193], "shear_modulus_bounds_GPa": [103, 103], "universal_anisotropy_index": 0.0, "bulk_over_shear_modulus": 1.88, "young_moduli_along_x_y_z_GPa": [263, 266, 259], "linear_compressibilities_along_x_y_z_per_TPa": [1.73, 1.73, 1.73], "longitudinal_sound_speed_km_per_s": 6.5, "transverse_sound_speed_km_per_s": 3.63, "mean_sound_speed_km_per_s": 4.04, "debye_temperature_K": 494, "minimum_lattice_thermal_conductivity_W_per_m_K": 1.3}, "ground_state": {"method": "r²SCAN", "program": "dft", "energy_above_hull_meV_per_atom": 15, "magnetic_order": "none"}, "run_times": {"this_property": ["r²SCAN relaxation in a fixed cell for the elastic constants, 8 runs (24 atoms, 60 k-points): from 57 s (3 steps) to 2.2 min (4 steps) on 16 vCPUs, summing to 11 min."]}}